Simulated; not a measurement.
{"formula": "Fe3Sn", "space_group": "P6_3/mmc", "property": "vacancy", "of": {"defect": "Fe vacancy", "charge": 0}, "method": {"name": "r²SCAN supercell, relaxed in a fixed cell", "program": "dft", "known_error": "In 25 pure metals the vacancy's energy was 0.3 eV from the measured one on average and up to 1.1 eV off; no alloy or metallic compound was checked, and of magnetic compounds only two oxides, whose O vacancies were 0.3 and 0.9 eV too high."}, "notes": ["It is in a ferromagnetic supercell of 48 atoms that repeats every 9.5 Å.", "The values leave out spin–orbit coupling.", "The remaining notes are on the crystal's structure and ground state.", "r²SCAN puts the magnetic metals Cr, Fe and Co too low in energy beside many of their compounds, so one that has been made can seem unstable, most of all where that element is among its competing phases. r²SCAN puts grey tin, the reference for Sn, about 0.1 eV per atom too far below white tin, the metal (against the real difference in Mehl et al., arXiv:2010.07168). So a metal's formation energy can be about 0.1 eV too high for each Sn atom, as our fit to measured intermetallics also finds, with a wide scatter. That changes its energy above the hull only where elemental Sn is a competing phase.", "r²SCAN can give a metal moments that are too large, or that the real one lacks, and can choose the wrong order."], "caution": "Some of these results are doubtful; see the notes after them.", "values": {"formation_energy_with_its_atom_put_in_its_element_eV": 0.83, "the_same_with_no_atom_moved_eV": 1.07, "element_as": "ferromagnetic bcc Fe (space group Im-3m)", "change_of_net_moment_muB": -2.5}, "structure": {"cell": {"a": 5.484, "c": 4.351}, "sites": [["Fe", "6h", 0.8493, 0.6986, 0.25], ["Sn", "2c", "1/3", "2/3", 0.25]], "relaxed_in": "r²SCAN", "starting_structure": "a measured one from the Crystallography Open Database"}, "ground_state": {"method": "r²SCAN", "program": "dft", "energy_above_hull_meV_per_atom": 64, "magnetic_order": "ferromagnetic"}, "notes_on_the_results": {"notes": ["Relaxing moves the nearest atoms: 6 Fe by 0.01 Å inwards on average; 4 Sn by 0.14 Å inwards on average.", "A learned potential (PET-OMat) gave DFT its first guess, and found no other low minimum by pushing the atoms around this vacancy.", "The crystal lies above a mixture that has elemental Fe, so Fe's chemical potential in it may be above the element's, which would raise the energy by as much."]}, "run_times": {"this_property": ["The learned potential PET-OMat, relaxations of a supercell with a vacancy (47 atoms, 1 defect position): 42 s on 16 vCPUs (Intel Xeon).", "r²SCAN relaxation in a fixed cell, 2 runs (25 k-points, spin-polarised): 2.1 min (48 atoms, 5 steps) and 2.6 min (47 atoms, 6 steps) on 16 vCPUs (AMD EPYC).", "r²SCAN single point, 2 runs (8 atoms, spin-polarised): 11 s (150 k-points) and 47 s (1,296 k-points) on 4 vCPUs (AMD EPYC).", "r²SCAN single point, 2 runs (47 atoms, spin-polarised): 74 s (25 k-points) and 6.2 min (6×6×6 k-mesh) on 16 vCPUs (AMD EPYC).", "Together these used 3.5 vCPU-hours.", "Its runs, timed or not, include those on the perfect crystal, but not any shared ones behind its element's energy."]}}